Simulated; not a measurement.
{"formula": "C11H18Cl2N4OPdS", "space_group": "P-1", "property": "effective masses", "method": {"name": "r²SCAN+rVV10 without spin–orbit coupling or phonons, as the bare bands' conductivity masses, averaged over each edge's carriers at 300 K", "program": "The DFT code and BoltzTraP2 26.3.1"}, "notes": ["A carrier's mass is the harmonic mean over directions.", "The distance to the next band is the least at one k-point, among the states within 0.1 eV of the edge.", "A density-of-states mass gives the effective density of states at 300 K, and can lie under the conductivity mass where a band isn't parabolic.", "Values are capped at 50 mₑ. A heavier mass is only rough, and the interpolation's noise can make it far too light.", "Coordinates of k are in the reciprocal axes of the conventional cell.", "The remaining notes are on the crystal's structure and ground state.", "In a crystal of molecules, the gap in r²SCAN+rVV10 was typically 35 to 45% narrower than by G₀W₀ in our tests."], "values": {"electron_mass_mₑ": 3.9, "electron_masses_by_direction_mₑ": {"at 8° from [110]": 1.6, "at 12° from [1−10]": 8.0, "normal to the ab plane": "over 50"}, "electron_density_of_states_mass_mₑ": 4.7, "effective_density_of_conduction_states_at_300_K_per_cm3": 2.6e+20, "conduction_bottom_at": "zone-boundary point k = (−0.5, 0.5, 0.5)", "distance_to_the_next_conduction_band_eV": 0.02, "hole_mass_mₑ": "over 50", "hole_masses_by_direction_mₑ": {"at 3° from b": 29, "at 24° from [10−1]": "over 50", "at 15° from [101]": "over 50"}, "hole_density_of_states_mass_mₑ": 17, "effective_density_of_valence_states_at_300_K_per_cm3": 1.7e+21, "valence_top_at": "zone-boundary point k = (0.5, 0, −0.5)", "distance_to_the_next_valence_band_eV": 0.0}, "structure": {"cell": {"a": 7.64, "b": 8.18, "c": 13.529, "alpha": 92.49, "beta": 101.93, "gamma": 104.07}, "sites": [["N", "2i", 0.077, 0.0324, 0.3522], ["N", "2i", 0.2068, 0.2196, 0.479], ["N", "2i", 0.2229, 0.0145, 0.7508], ["N", "2i", 0.4258, 0.8814, 0.7326], ["H", "2i", 0.0174, 0.0136, 0.1935], ["H", "2i", 0.0491, 0.6397, 0.0681], ["H", "2i", 0.055, 0.1806, 0.7515], ["H", "2i", 0.0652, 0.6709, 0.9385], ["H", "2i", 0.1504, 0.8464, 0.0362], ["H", "2i", 0.1838, 0.3455, 0.6121], ["H", "2i", 0.1871, 0.8263, 0.4083], ["H", "2i", 0.2119, 0.4715, 0.5095], ["H", "2i", 0.2647, 0.4623, 0.1366], ["H", "2i", 0.3058, 0.5179, 0.0139], ["H", "2i", 0.3568, 0.0711, 0.5731], ["H", "2i", 0.3336, 0.9057, 0.2304], ["H", "2i", 0.3488, 0.2227, 0.2519], ["H", "2i", 0.4039, 0.4075, 0.5803], ["H", "2i", 0.4026, 0.2664, 0.7914], ["H", "2i", 0.431, 0.6298, 0.7134], ["H", "2i", 0.4555, 0.4157, 0.0937], ["H", "2i", 0.485, 0.2421, 0.3787], ["Pd", "2i", 0.0307, 0.6571, 0.6965], ["C", "2i", 0.0472, 0.7268, 0.0093], ["C", "2i", 0.0416, 0.0445, 0.7454], ["C", "2i", 0.0942, 0.1952, 0.3859], ["C", "2i", 0.1795, 0.9553, 0.4227], ["C", "2i", 0.2433, 0.8583, 0.7277], ["C", "2i", 0.2546, 0.3708, 0.5499], ["C", "2i", 0.2622, 0.0743, 0.5025], ["C", "2i", 0.3139, 0.4273, 0.0704], ["C", "2i", 0.3909, 0.1347, 0.7712], ["C", "2i", 0.4812, 0.9501, 0.24], ["C", "2i", 0.5117, 0.7531, 0.7014], ["O", "2i", 0.1743, 0.1096, 0.0978], ["S", "2i", 0.1725, 0.2233, 0.0129], ["Cl", "2i", 0.1892, 0.4936, 0.8057], ["Cl", "2i", 0.2437, 0.5683, 0.3315]], "relaxed_in": "r²SCAN+rVV10", "starting_structure": "a measured one from the Crystallography Open Database"}, "ground_state": {"method": "r²SCAN+rVV10", "program": "dft", "energy_above_hull_meV_per_atom": 250, "magnetic_order": "none"}, "notes_on_the_results": {"notes": ["Electrons, whose edge lies at the zone-boundary point k = (−0.5, 0.5, 0.5): 1.56 mₑ at 8° from [110], 8.02 at 12° from [1−10] and 1400 normal to the ab plane, with a harmonic mean of 3.91. Their density-of-states mass, with all bands and valleys, is 4.71 mₑ. At the edge's own wavevector, the next band lies 0.05 eV higher. Among the states within 0.1 eV of the edge, that vertical distance falls to about 0.02 eV.", "Holes, whose edge lies at the zone-boundary point k = (0.5, 0, −0.5): 28.6 mₑ at 3° from b, 120 at 24° from [10−1] and 200 at 15° from [101], with a harmonic mean of 62. Their density-of-states mass, with all bands and valleys, is 16.7 mₑ. At the edge's own wavevector, the next band lies 0.08 eV lower. Among the states within 0.1 eV of the edge, that vertical distance falls to zero."], "on_the_method": {"known_error": "We have no test on crystals of molecules or on bands as narrow as its electrons' and holes', whose masses depend strongly on the functional, and whose real carriers often hop as small polarons."}}, "run_times": {"this_property": ["r²SCAN+rVV10 single point with band energies, 6 runs (76 atoms, 18 k-points): from 9 s (bands at 1 k-point) to 2.9 min (bands at 320 k-points) on 16 vCPUs, summing to 5.5 min.", "BoltzTraP2, band interpolation and Boltzmann transport (76 atoms, 9 bands, 312 irreducible k-points): 4 s on 4 vCPUs (Intel Xeon).", "Together these used 87 vCPU-minutes."]}}